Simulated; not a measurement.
{"formula": "ZnSnO3", "space_group": "R3c", "property": "quasiparticle band gap", "method": {"name": "G₀W₀ from r²SCAN with our DFT code's correction for the incomplete basis and the self-energy's off-diagonal terms, without phonons or spin–orbit coupling, but for the values that name the coupling", "program": "Our DFT code, with the basis correction and the off-diagonal terms from", "known_error": "In our tests on 8 compounds of Zn, G₀W₀ from r²SCAN with the basis correction and the self-energy's diagonal alone missed 4 measured band gaps by 0.3 eV on average (by 11% in the median) and by 0.6 at worst, and was too wide in 3 and too narrow in 1. It lay from 0.13 eV below to 1.20 eV above the 4 measured optical gaps, which excitons can lower, and differed from them by 18% in the median. Spin–orbit coupling was included in those tests. This record also has the off-diagonal terms, which usually narrow the gaps of Zn's oxides. With them and with spin–orbit coupling, in 3 compounds of Zn, G₀W₀ from r²SCAN missed 3 measured band gaps by 0.2 eV on average (by 9% in the median) and by 0.3 at worst, and was too wide in 2 and too narrow in 1."}, "notes": ["For the gap with spin–orbit coupling, each band edge is moved as the coupling moves it in r²SCAN.", "Excitons absorb light below this gap: by some tens of meV in a covalent semiconductor, by up to several tenths of an eV in an oxide, and by 1 to 4 eV where molecular ions or separate groups, such as NO₂⁻ or VO₄³⁻, hold them.", "Coordinates of k are in the reciprocal axes of the conventional cell."], "caution": "Some of these results are doubtful; see the notes after them.", "values": {"band_gap_eV": 3.67, "gap_type": "indirect, but nearly direct", "valence_top_at": "near k = (0.13, 0.12, 0)", "conduction_bottom_at": "Γ", "least_direct_gap_eV": 3.7, "least_direct_gap_at": "Γ", "numerical_error_eV": 0.25, "quasiparticle_weight_at_valence_top": 0.77, "quasiparticle_weight_at_conduction_bottom": 0.83, "gap_between_the_same_states_in_r²SCAN_eV": 2.04, "gap_between_the_same_states_with_bare_exchange_eV": 11.8, "band_gap_with_spin_orbit_eV": 3.66, "least_direct_gap_with_spin_orbit_eV": 3.68}, "measured": ["Measured: band gap 3.4 eV."], "structure": {"cell": {"a": 5.27, "c": 14.02}, "sites": [["Zn", "6a", 0, 0, 0], ["Sn", "6a", 0, 0, 0.2179], ["O", "18b", 0.0358, 0.3569, 0.2876]], "relaxed_in": "r²SCAN", "starting_structure": "a calculated one from the Materials Project"}, "ground_state": {"method": "r²SCAN", "program": "our DFT code", "energy_above_hull_meV_per_atom": 32, "band_gap_eV": 2.0, "band_gap_with_spin_orbit_eV": 1.99, "magnetic_order": "none"}, "notes_on_the_results": {"notes": ["At their nearest, the two edges' k-points lie 0.30 Å⁻¹ apart.", "Other k-points, in another valley or along a flat band, lie so near an edge in energy that whether the gap is direct is too close to tell. Taken at face value, the valence band is 0.02 eV lower at Γ than at a point near k = (0.13, 0.12, 0).", "In r²SCAN the valence-band top is at Γ, where G₀W₀'s band is too near its own top to tell which is higher.", "On 64 k-points, with the screening and the empty bands cut off at 100 eV, G₀W₀'s gap is an unconverged 3.35 eV between the two states that form the edges with the basis correction, but before the bands mix. Extrapolating the mesh, from 27 and 64 points, changes that by +0.01 eV. Our DFT code's own correction for the incomplete basis, taken from two further runs on that finer mesh, one without it and one with it and with the program's own choice of bands and screening cutoff, changes it by +0.41 eV. The self-energy's off-diagonal terms, which let the bands mix, are from one more run on that mesh, and change the gap by −0.10 eV. An edge lies between the mesh's points, where the correction is interpolated. The numerical error is about ±0.25 eV, mostly from the basis. The basis's share of that error isn't measured for this crystal, but is taken as 40% of the correction, and at least 0.25 eV. That of the mixing isn't estimated, and is left out.", "Where r²SCAN mixes Zn's filled 3d levels into the valence top, the off-diagonal terms can undo part of that and raise the top, though no second code has checked by how much.", "The weights Z, the gaps between the same states and any remark on the bands' order are for the states before they mix.", "The compact d levels of Zn converge very slowly with the basis in GW, so where they form a band edge, the gap rests on our DFT code's correction for that basis, and may be off by a few tenths of an eV. Its accuracy isn't established for Zn, where the error may be larger.", "Spin–orbit coupling changes r²SCAN's gap by under 0.02 eV.", "The quasiparticle equation is linearised, but for the off-diagonal terms' effect, which is the difference between its roots with and without them. The weights Z are from the runs without the basis correction.", "Our DFT code gives the quasiparticle levels and their correction for the basis, and our own scripts extrapolate them in k-points and interpolate them onto a denser mesh of k-points.", "The remaining notes are on the crystal's structure and ground state.", "Only estimates put some other structures of this formula higher, so one may still be lower. They rest partly on a stored DFT result in VASP's r²SCAN+rVV10, shifted by a fit to the scale of our DFT code's r²SCAN, and partly on a structure that a learned potential relaxed, and DFT didn't."]}, "run_times": {"this_property": ["Our DFT code, G₀W₀@r²SCAN quasiparticle energies with their ground state, 2 runs (10 atoms, 299 bands, 100 eV screening cutoff): 14 s (3×3×3 k-mesh) and 30 s (4×4×4 k-mesh) on 4 vCPUs (AMD EPYC).", "Our DFT code, r²SCAN single point with band energies (10 atoms, 108 k-points, bands at 12 k-points): 6 s on 4 vCPUs (AMD EPYC).", "Our DFT code, G₀W₀@r²SCAN quasiparticle energies without the basis correction, with their ground state (10 atoms, 4×4×4 k-mesh, 299 bands, 100 eV screening cutoff): 1.7 min on 4 vCPUs (Intel Xeon).", "Our DFT code, G₀W₀@r²SCAN quasiparticle energies with the basis correction, with their ground state (10 atoms, 4×4×4 k-mesh, 207 bands, 100 eV screening cutoff): 2.2 min on 4 vCPUs (Intel Xeon).", "Our DFT code, G₀W₀@r²SCAN quasiparticle energies with the basis correction and off-diagonal terms, with their ground state (10 atoms, 4×4×4 k-mesh, 207 bands, 100 eV screening cutoff): 63 s on 4 vCPUs (Intel Xeon).", "Our DFT code, r²SCAN+SOC single point with band energies (10 atoms, 108 k-points, with a search for the band edges over many further k-points): 10 s on 16 vCPUs (AMD EPYC).", "Together these used 26 vCPU-minutes."]}}